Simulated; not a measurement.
{"formula": "Ba2GeO4", "space_group": "Pnma", "property": "lattice thermal conductivity", "of": {"temperature_K": 600}, "method": {"name": "the phonons' Boltzmann equation with three-phonon, four-phonon and isotope scattering, and wave-like tunnelling between branches, on forces from r²SCAN", "program": "The DFT code, phono3py 4.13 and FourPhonon 1.3, with our own scripts for the force constants", "known_error": "In our test of r²SCAN near 300 K on 7 crystals with such strongly damped phonons, it was typically a factor of 1.4 from the measured value, and mostly too low."}, "notes": ["The crystal is taken as perfectly ordered, and any mixing of its elements on one kind of site, as in a solid solution, would usually lower the conductivity, and greatly if their masses differ widely.", "The conductivity is a mean over directions, for the perfect lattice as it is at 0 K, whether or not that survives to this temperature.", "The force constants were fitted to the forces in 50 randomly displaced supercells, with Born charges found by perturbation theory with r²SCAN.", "The strongest bonds set the cubic forces' share, which says little of a loosely held atom.", "The carriers' medians are weighted by the heat that each mode carries, and that of the free path needn't be the product of the other two. These medians follow whichever modes still carry the heat, so more scattering can raise them.", "Branches are counted from the lowest at each wavevector.", "The phonons' mesh has 189 wavevectors, and a listed mode's share of the heat is that of all its equivalent wavevectors together. The modes nearest Γ also stand for the longer waves that the mesh misses, so their shares, and those of the lowest frequencies, depend on the mesh.", "Tunnelling between branches is in the conductivity, and is left out of the shares of the heat and of the medians.", "An element's sites are numbered in the order in which the structure lists them.", "Wavevectors q are in the reciprocal axes of the conventional cell.", "The remaining notes are on the crystal's structure and ground state.", "The gap in r²SCAN is typically 20 to 30% too narrow, by our tests."], "caution": "Some of these results are doubtful; see the notes after them.", "structure": {"cell": {"a": 12.64, "b": 7.823, "c": 5.587}, "sites": [["Ba", "4a", 0, 0, 0], ["Ba", "4c", 0.2154, 0.25, 0.4849], ["Ge", "4c", 0.3997, 0.25, 0.9343], ["O", "4c", 0.0299, 0.25, 0.6899], ["O", "4c", 0.4065, 0.25, 0.2483], ["O", "8d", 0.1647, 0.5687, 0.311]], "relaxed_in": "r²SCAN", "starting_structure": "a calculated one from the Materials Project"}, "values": {"conductivity_W_per_m_K": 1.0, "conductivity_by_axis_W_per_m_K": {"a": 0.85, "b": 1.1, "c": 1.1}, "isotopically_pure_conductivity_W_per_m_K": 1.0, "conductivity_in_100_nm_grains_W_per_m_K": 0.93, "conductivity_by_axis_within_one_100_nm_grain_W_per_m_K": {"a": 0.77, "b": 0.95, "c": 1.1}, "frequency_below_which_heat_is_carried_in_100_nm_grains_cm-1": {"50%": 42, "90%": 215}, "percent_of_heat_by_the_lowest_three_branches_in_100_nm_grains": 40, "lattice_thermal_diffusivity_mm2_per_s": 0.52, "isochoric_heat_capacity_MJ_per_m3_K": 1.98, "heat_carriers": {"median_free_path_nm": 5.2, "median_speed_km_per_s": 1.8, "median_lifetime_ps": 2.9, "percent_of_heat_capacity_that_carries_half_the_heat": 1.1}, "frequency_below_which_heat_is_carried_cm-1": {"50%": 36, "90%": 174}, "percent_of_heat_by_frequency_cm-1": {"0 to 50": 64, "50 to 100": 20, "100 to 150": 4, "150 to 200": 2, "200 to 250": 1, "250 to 300": 0, "300 to 350": 2, "350 to 400": 2, "over 400": 4}, "percent_of_heat_by_branch": {"1": 19, "2": 18, "3": 9, "4": 13, "5": 5, "6": 4, "7 to 84": 32}, "modes_that_carry_the_most_heat": [{"branch": 1, "at": "q = (0, 1/7, 0)", "equivalent_wavevectors": 2, "frequency_cm-1": 14, "speed_km_per_s": 2.2, "lifetime_ps": 45, "percent_of_heat": 3.8}, {"branch": 1, "at": "q = (1/3, 0, 0)", "equivalent_wavevectors": 2, "frequency_cm-1": 20, "speed_km_per_s": 2.1, "lifetime_ps": 23, "percent_of_heat": 3.0}, {"branch": 2, "at": "q = (0, 1/7, 0)", "equivalent_wavevectors": 2, "frequency_cm-1": 17, "speed_km_per_s": 2.7, "lifetime_ps": 23, "percent_of_heat": 2.9}, {"branch": 3, "at": "q = (0, 0, 1/9)", "equivalent_wavevectors": 2, "frequency_cm-1": 18, "speed_km_per_s": 2.6, "lifetime_ps": 21, "percent_of_heat": 2.8}, {"branch": 4, "at": "q = (0, 0, 1/9)", "equivalent_wavevectors": 2, "frequency_cm-1": 28, "speed_km_per_s": 4.2, "lifetime_ps": 7.9, "percent_of_heat": 2.7}, {"branch": 4, "at": "q = (0, 1/7, 0)", "equivalent_wavevectors": 2, "frequency_cm-1": 27, "speed_km_per_s": 4.2, "lifetime_ps": 8.4, "percent_of_heat": 2.7}, {"branch": 2, "at": "q = (1/3, 0, 0)", "equivalent_wavevectors": 2, "frequency_cm-1": 22, "speed_km_per_s": 2.5, "lifetime_ps": 14, "percent_of_heat": 2.5}, {"branch": 2, "at": "q = (1/3, 1/7, 1/9)", "equivalent_wavevectors": 8, "frequency_cm-1": 27, "speed_km_per_s": 1.9, "lifetime_ps": 8.9, "percent_of_heat": 2.2}], "heat_capacity_weighted_anharmonic_linewidth_percent_of_frequency": 7.9, "cubic_forces_at_classical_thermal_displacements_percent_of_harmonic": 25, "four_phonon_percent_of_heat_carrying_phonons_scattering": 14, "tunnelling_percent_of_conductivity": 36}, "ground_state": {"method": "r²SCAN", "program": "dft", "energy_above_hull_meV_per_atom": 72, "magnetic_order": "none"}, "notes_on_the_results": {"notes": ["The conductivity would be 13% higher without four-phonon scattering, and 1% lower in the relaxation-time approximation.", "Our own correction for the longest sound waves, which phono3py's mesh samples poorly, gives 9% of the conductivity.", "The grains' walls are taken to scatter every phonon. The conductivity in grains includes 0.37 W/(m K) of tunnelling, which was calculated again with the walls' scattering added to the modes' widths. The values by axis within one grain include tunnelling.", "Tunnelling isn't calculated again for the mean values without four-phonon scattering and with one isotope of each element, but is held at 0.37 W/(m K).", "By the fitted force constants, the lowest optical mode at Γ is 16 cm⁻¹, with 93% of its kinetic energy on Ba (79% on Ba1 and 14% on Ba2); and the lowest mode of the waves that double the cell, at q = (1/2, 0, 1/2), is 24 cm⁻¹, with 77% of its kinetic energy on Ba (44% on Ba1 and 33% on Ba2) and 14% on O. Under 40 cm⁻¹ the fit can be off by tens of cm⁻¹, and can hide a weak instability. A mode can be low because its atoms are heavy, so these shares needn't show which atom is held most loosely.", "At 600 K its phonons are strongly damped. Heat then also shifts their frequencies, which is left out, and can change the value by a third or more.", "A separate calculation of its harmonic spectrum, by frozen waves, found no imaginary mode at its own wavevectors.", "The remaining notes are on the crystal's structure and ground state.", "The crystal lies 72 meV per atom above another structure of this formula, one from the Materials Project in space group P2_1/c."]}, "run_times": {"this_property": ["Drawing of randomly displaced supercells: 3 s on 4 vCPUs (Intel Xeon).", "r²SCAN single point, 54 runs: from 9 s (84 atoms, 2 k-points) to 45 s (140 atoms, 6 k-points) on 16 vCPUs (AMD EPYC), summing to 15 min.", "r²SCAN DFPT permittivity and Born charges with their ground state (28 atoms, 16 k-points, further k-points of its own for the field's response): 31 s on 16 vCPUs (AMD EPYC).", "phono3py and FourPhonon, phonon Boltzmann transport with three-phonon scattering and randomly sampled four-phonon processes, after a fit of force constants to given forces (28 atoms, 189 three-phonon q-points): 4.8 min on 16 vCPUs (Intel Xeon).", "Together these used 5.5 vCPU-hours."]}}